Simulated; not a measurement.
{"formula": "RhIr2Sn4", "space_group": "C2/m", "property": "Mössbauer parameters", "of": {"nucleus": "119Sn"}, "method": {"name": "r²SCAN", "program": "dft", "known_error": "In our tests its isomer shifts missed 27 measured ones by 0.12 mm/s on average, and its splittings were typically a quarter off, and too large for tin(II)."}, "notes": ["The parameters are for atoms at rest. Velocities are for the γ ray of 23.87 keV. The splitting has the sign of eQVzz, for the excited level's tabulated quadrupole moment Q of −132 mb (Stone, IAEA, INDC(NDS)-0833, 2021). A site's number counts its element's sites in the structure's order.", "The isomer shift is against CaSnO₃ or SnO₂, from the density at the nucleus by a straight line that is fitted to the measured shifts of 27 sites. How well it ranks similar crystals hasn't been tested.", "Spin–orbit coupling is left out, which can move the gradients at and beside Ir and Sn. In our tests it moved some heavy elements' by next to nothing, and Bi's in Bi₂Se₃ by over half.", "Where the asymmetry is near 1, the signs and Vzz's axis say little."], "structure": {"cell": {"a": 12.948, "b": 3.945, "c": 6.324, "beta": 113.27}, "sites": [["Rh", "2a", 0, 0, 0], ["Ir", "4i", 0.2454, 0, 0.3022], ["Sn", "4i", 0.156, 0, 0.8283], ["Sn", "4i", 0.4033, 0, 0.7128]], "relaxed_in": "r²SCAN", "starting_structure": "a calculated one from the Alexandria database"}, "values": {"sites": {"Sn1": {"isomer_shift_mm_per_s": 1.87, "quadrupole_splitting_mm_per_s": 1.61, "Vzz_1e21_V_per_m2": -17.0, "asymmetry": 0.95, "Vzz_axis": "towards a neighbouring Rh"}, "Sn2": {"isomer_shift_mm_per_s": 1.89, "quadrupole_splitting_mm_per_s": -2.1, "Vzz_1e21_V_per_m2": 24.7, "asymmetry": 0.4, "Vzz_axis": "at 89° to its shortest bond (to Ir)"}}, "mean_isomer_shift_mm_per_s": 1.88}, "ground_state": {"method": "r²SCAN", "program": "dft", "energy_above_hull_meV_per_atom": 59, "magnetic_order": "none"}, "notes_on_the_results": {"notes": ["By Löwdin's projections, Sn1's valence shell holds 1.46 s and 2.47 p electrons, of which the p orbital along the axis of Vzz holds 0.93 electrons, and the two across it 0.77 each on average; Sn2's valence shell holds 1.47 s and 2.50 p electrons, of which the p orbital along the axis of Vzz holds 0.69 electrons, and the two across it 0.91 each on average. These counts move charge from anions to cations, so they compare only between sites with like neighbours, and to about 0.03 electron. In our tests such counts followed large changes of a gradient, but not always those of about 10%. In a few test crystals an s electron was worth about +3.6 mm/s of shift, and a p electron −0.4."]}, "run_times": {"this_property": ["r²SCAN single point with electric field gradients, 2 runs (7 atoms): 21 s (3,000 k-points) and 27 s (1,470 k-points) on 16 vCPUs.", "r²SCAN single point (7 atoms, 648 k-points): 9 s on 16 vCPUs (AMD EPYC).", "Together these used 15 vCPU-minutes."]}}